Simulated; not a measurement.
{"formula": "Au2InSn2", "space_group": "P2_1/m", "property": "Bader charges", "method": {"name": "r²SCAN, with Bader's analysis of the density", "program": "our DFT code", "known_error": "In our tests on over 100 crystals, our DFT code's and VASP's mean charges of an element differed by 0.01 e in the median, and by about 0.3 e at most, in perchlorates, where our DFT code's match a calculation with all the electrons."}, "notes": ["Sites are numbered by element in the order of the structure's list, and are given only where an element's atoms differ by 0.05 e or more.", "A Bader charge is not an oxidation state: in a salt it's usually smaller, and in an alloy it also counts how the atoms share the space.", "Our own script averages the atoms' charges, and gives any maximum of the density on a bond between two like atoms of a non-metal or metalloid to those atoms.", "Electrons between the atoms, as in an electride, count as an atom's unless the density has a maximum there.", "The values leave out spin–orbit coupling."], "values": {"mean_charges_e": {"Au": -0.87, "In": 0.71, "Sn": 0.51}, "charges_of_unlike_sites_e": {"Au1": -0.94, "Au2": -0.79, "Sn1": 0.39, "Sn2": 0.64}, "mean_basin_volumes_Å3": {"Au": 25.0, "In": 19.4, "Sn": 24.4}}, "structure": {"cell": {"a": 5.415, "b": 4.032, "c": 11.056, "beta": 101.92}, "sites": [["Au", "2e", 0.0353, 0.25, 0.1828], ["Au", "2e", 0.3593, 0.25, 0.5544], ["In", "2e", 0.8979, 0.25, 0.6258], ["Sn", "2e", 0.2509, 0.25, 0.9702], ["Sn", "2e", 0.568, 0.25, 0.2669]], "relaxed_in": "r²SCAN", "starting_structure": "a calculated one from the Alexandria database"}, "ground_state": {"method": "r²SCAN", "program": "our DFT code", "energy_above_hull_meV_per_atom": 65, "magnetic_order": "none"}, "run_times": {"this_property": ["Our DFT code, r²SCAN single point with Bader charges (10 atoms, 378 k-points): 25 s on 16 vCPUs (Intel Xeon)."]}}